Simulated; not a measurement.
{"formula": "Hf3Cu4", "space_group": "I4/mmm", "property": "orbital make-up of the electronic states", "method": {"name": "r²SCAN, with Löwdin's projections of the states", "program": "our DFT code", "known_error": "In our tests on 61 crystals, our DFT code and VASP agreed within 0.05 eV on a centre and 1 point on a share nine times in ten, but another choice of orbitals often changes a share by 10 to 60% of itself, and typically moves a centre by 0.1 eV, or by 0.3 for an early metal's d and 0.7 for a metal's p."}, "notes": ["Our DFT code projects the states on free atoms' orbitals, made orthogonal by Löwdin's method, and our own script averages over energy, so counts and shares are approximate.", "A shell's centre is the mean energy of the middle 80% of its filled states, over all its element's atoms, and its marks are the means around their 10% and 90% points. Its count includes its share of the bonds, so a formally empty shell has one too.", "Energies are from the Fermi level, and states are counted down to −12 eV, or −17 for Hf 5d. A shell may have gaps between its marks, so its centre is a mean and needn't be a level. Weight in a distant band can pull a mark far out, and the centre too.", "Densities of states are of both spins, and are converged to about 5%, except beside narrow peaks and in dips. Those at the Fermi level are averaged over about 0.1 eV, so beside a steep edge they take in its tail.", "The rest of the states lies in shells that aren't named, such as most elements' outer s, or in no orbital, as between the atoms. Most metals' empty p shells aren't projected on, so their neighbours' counts and shares take in part of that weight.", "These states are calculated without spin–orbit coupling, which would split Hf 5d."], "caution": "The crystal's structure or ground state is in some doubt; see the notes after the results.", "structure": {"cell": {"a": 3.262, "c": 20.934}, "sites": [["Hf", "2a", 0, 0, 0], ["Hf", "4e", 0, 0, 0.2971], ["Cu", "4e", 0, 0, 0.129], ["Cu", "4e", 0, 0, 0.4293]], "relaxed_in": "r²SCAN", "starting_structure": "a calculated one, made by putting other elements into a structure from the Materials Project or the Crystallography Open Database and relaxing it with the learned potential PET-OMat"}, "values": {"filled_shells": {"Hf 5d": {"electrons_per_atom": 3.2, "centre_eV": -2.13, "lower_mark_eV": -4.8, "upper_mark_eV": -0.4}, "Cu 3d": {"electrons_per_atom": 9.7, "centre_eV": -3.54, "lower_mark_eV": -4.5, "upper_mark_eV": -2.6}}, "states_at_the_fermi_level_per_eV_per_atom": 0.37, "mean_states_per_eV_per_atom_in_ranges_from_the_fermi_level": {"−1.5 to 0 eV": 0.58, "−0.3 to 0 eV": 0.54, "0 to 0.3 eV": 0.28, "0 to 1.5 eV": 0.43}, "shares_at_the_fermi_level_percent": {"Hf 5d": 64, "Cu 3d": 8, "the rest": 28}, "states_at_the_fermi_level_per_eV_per_atom_of_its_element": {"Hf 5d": 0.55, "Cu 3d": 0.053}}, "ground_state": {"method": "r²SCAN", "program": "our DFT code", "energy_above_hull_meV_per_atom": 38, "magnetic_order": "ferromagnetic", "kind_of_order_is_decided_in_this_method": false}, "notes_on_the_results": {"notes": ["Within 1.5 eV of the Fermi level the density of states, per eV and atom and averaged over about 0.1 eV, is highest (0.80) at +1.30 eV. Within 1.5 eV of the Fermi level it is lowest (0.23) at +0.60 eV.", "The remaining notes are on the crystal's structure and ground state.", "The magnetic order is undecided, since a rougher run with opposed spins, which are slight within the atomic spheres, ended near or below parallel spins and wasn't followed up. DFT often gives a metal weak moments that the real one lacks, so this one's may not be real."]}, "run_times": {"this_property": ["Our DFT code, r²SCAN single point with density of states (7 atoms, 11×11×11 k-mesh, 20×20×20 k-mesh for the density of states, spin-polarised): 2.5 min on 16 vCPUs (Intel Xeon)."]}}